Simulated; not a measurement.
{"formula": "Sc8MnZn2", "space_group": "C2/m", "property": "altermagnetism and spin splitting", "method": {"name": "r²SCAN", "program": "dft", "known_error": "Its classing of a given order agreed with a second analysis for all 137 antiferromagnets in our tests, so it is as sure as the calculated order and structure."}, "notes": ["In the calculated order, spins are opposed in all of the Mn–Mn pairs at 4.83 Å and in none at 6.49 Å. The real crystal's pattern can be another.", "The remaining notes are on the crystal's structure and ground state.", "r²SCAN can give a metal moments that are too large, or that the real one lacks, and can choose the wrong order."], "structure": {"cell": {"a": 16.041, "b": 4.83, "c": 6.49, "beta": 110.33}, "sites": [["Sc", "4i", 0.0934, 0, 0.4545], ["Sc", "4i", 0.1666, 0, 0.9629], ["Sc", "4i", 0.3097, 0, 0.7103], ["Sc", "4i", 0.4754, 0, 0.2239], ["Mn", "2a", 0, 0, 0], ["Zn", "4i", 0.3182, 0, 0.3038]], "relaxed_in": "r²SCAN", "starting_structure": "a calculated one from the Alexandria database"}, "values": {"is_altermagnet": false, "largest_spin_moment_within_a_sphere_μB": 3.57}, "ground_state": {"method": "r²SCAN", "program": "dft", "energy_above_hull_meV_per_atom": 61, "magnetic_order": "antiferromagnetic"}, "notes_on_the_results": {"notes": ["It isn't an altermagnet, since a translation takes one spin's atoms to the other's, which makes the two spins' bands the same at every k-point. None of the orders that were searched is one."]}}